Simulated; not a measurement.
{"formula": "C", "space_group": "Fd-3m", "property": "the electronic permittivity and Born charges in a chosen functional, on the same structure", "method": {"name": "the electrons' response, starting from the crystal as relaxed in r²SCAN", "program": "our DFT code", "settings": {"functional": "hse06"}, "run_in": "HSE06", "as_run": ["Our DFT code calculated the response to a field by perturbation theory in HSE06, on the structure from r²SCAN."], "by_quantity": ["birefringence: HSE06, on the structure from r²SCAN, of the electrons alone, at long wavelengths; in size", "electronic permittivity: HSE06, on the structure from r²SCAN", "refractive index: HSE06, on the structure from r²SCAN, of the electrons alone, at long wavelengths"], "in_general": "Perturbation theory in the chosen functional, with no U, gives the electrons' response to a uniform field, with local fields and exchange and correlation. The structure and magnetic order stay the ground state's, so a difference between functionals is the electrons' alone. Against about 20 crystals' measurements, the mean permittivity in PBEsol was typically 10% high, in r²SCAN 4% high and in HSE06 2% off, more at narrow gaps. Our DFT code, or in a repeat VASP, gives the permittivity and the Born charges, and our own scripts impose the crystal's symmetry and the charges' sum rule, and take square roots for the indices."}, "notes": ["Our DFT code calculated the response to a field by perturbation theory in HSE06, on the structure from r²SCAN.", "The Born charges are zero by symmetry."], "values": {"electronic_permittivity_in_HSE06": 5.59, "refractive_index_in_HSE06": 2.365, "birefringence_in_HSE06": 0}, "structure": {"origin_choice": 2, "cell": {"a": 3.56}, "sites": [["C", "8a", 0.125, 0.125, 0.125]], "relaxed_in": "r²SCAN", "starting_structure": "a measured one from the Crystallography Open Database"}, "notes_on_the_results": {"notes": ["Electronic permittivity ε∞, with the ions held: 5.59. Well below the gap and above the vibrations, the mean gives a refractive index of 2.365."]}, "run_times": {"this_calculation": ["Our DFT code, HSE06 single point (2 atoms, 6×6×6 k-mesh): 1 s on 16 vCPUs (Intel Xeon).", "Our DFT code, HSE06 DFPT permittivity and Born charges with their ground state (2 atoms, 6×6×6 k-mesh, 6×6×6 k-mesh for the field's response in a reduced basis, 5×5×5 k-mesh for the exact exchange in that response): 6 s on 16 vCPUs (Intel Xeon).", "Together these used 1.9 vCPU-minutes."]}}